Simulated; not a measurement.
{"material": "amorphous Ge₂₄Sb₂₄Si₂₁Te₃₁", "family": "selector and phase-change alloys", "design": {"base": "Ge", "second": "Sb", "second_percent": 24, "third": "Te", "third_percent": 31, "fourth": "Si", "fourth_percent": 21}, "nominal_atomic_percent": {"Ge": 24.0, "Sb": 24.0, "Si": 21.0, "Te": 31.0}, "method": "One cell of this glass, which learned potentials quenched from the melt and DFT then relaxed. One cell's values scatter about the glass's. The melts were cooled under a load, which was chosen to bring six trial glasses near their measured densities. So fast a quench leaves more disorder than a real glass has, and the composition may really crystallise or unmix. VASP then calculated the cells in r²SCAN+rVV10 at one k-point, without spin. A cell counts as relaxed if no force is over 0.15 eV/Å. A learned potential proposes how the ions follow a strain or a field, and directions in which it slides are pinned. That can leave one cell's modulus a fifth too high. The moduli are Voigt's averages, an upper bound. Neighbours are counted within 0.4 Å of the sum of their covalent radii but not across four-membered rings, and their means are over the atoms. The mean bond length averages each kind of bond's median. The formation energy is from the elements' crystals and molecules, whose runs had their own cutoff and k-meshes, with no correction. The electrons' responses are plain r²SCAN's. The spectrum is of independent electrons on a finer mesh, with the empty bands raised by HSE06's shift. Tauc's line is fitted where α is 100,000 to 400,000 per cm. The index is at 1550 nm, from that spectrum alone. The index leaves out the defects' absorption, below the Tauc gap or under 0.25 eV in r²SCAN. A nearly gapless cell's index can be a fifth from the others'.", "check_against_measurements": {"summary": "Against measurements on chalcogenide films and glasses, this method's mean error, and its root-mean-square error in a change, were: density 3% low and 4% (32 cases, and 1 with no value); Young's modulus 14% low and 20% (32 cases); index 7% high and 11% (18 cases); dielectric constant κ 4% high and 24% (8 cases, and 2 with no value); Tauc gap 22% low and 29% (27 cases). Over amorphous materials of all sorts, they were 1% high and 2% for 50 bond lengths, and 1% high and 13% for 53 coordination numbers. Between like materials the Tauc gap did no better than predicting no change. There were too few cases to judge dielectric constant κ. No formation energy or thermal conductivity was compared.", "properties": {"density": {"bar": "met", "least_change_taken_as_resolved": "10%"}, "Young's modulus": {"bar": "missed, with an error in a change of 20%, against a bar of 13% and 44% for predicting no change", "least_change_taken_as_resolved": "22%"}, "refractive index": {"bar": "missed, with an error in a change of 11%, against a bar of 3.5% and 22% for predicting no change", "least_change_taken_as_resolved": "13%"}, "mean bond length": {"bar": "missed, with an error in a change of 2.7% among films, against a bar of 2% and 22% for predicting no change", "least_change_taken_as_resolved": "4%"}, "mean coordination number": {"bar": "missed, with an error in a change of 13% (15% among films), against a bar of 10% and 69% for predicting no change", "least_change_taken_as_resolved": "17%"}}, "failed": {"Tauc gap, between like materials": "an error in a change of 29%, against a bar of 9% and 24% for predicting no change"}}, "atoms_in_the_cell": {"Ge": 24, "Sb": 24, "Si": 21, "Te": 31}, "density_g_per_cm3": 5.108, "youngs_modulus_gpa": 32.932, "mean_coordination": 3.16, "mean_bond_length_angstrom": 2.609, "formation_energy_ev_per_atom": 0.108, "refractive_index": 4.334, "bulk_modulus_gpa": 24.909, "shear_modulus_gpa": 12.868, "hse06_gap_between_levels_at_gamma_ev": 0.292, "failures": ["It gave no response to a field. Its gap in r²SCAN is under 0.25 eV, which is too narrow for a finite field."], "structure_from_the_learned_potential": {"cubic_cell_side_angstrom": 14.374, "positions_angstrom": {"Ge": [[3.467, 2.007, 14.265], [5.315, 4.833, 3.431], [0.082, 4.863, 9.948], [13.152, 8.717, 10.574], [1.397, 2.229, 4.363], [12.203, 0.196, 5.493], [2.168, 10.929, 9.521], [3.585, 4.518, 8.293], [13.345, 12.191, 1.815], [1.319, 11.285, 1.723], [4.381, 8.551, 13.363], [2.034, 12.051, 13.867], [0.888, 3.27, 6.603], [7.95, 8.116, 5.098], [11.068, 4.66, 1.998], [2.025, 8.966, 2.289], [10.827, 13.065, 12.81], [10.649, 13.169, 4.139], [5.679, 11.084, 8.431], [5.669, 6.583, 12.366], [12.759, 6.268, 11.009], [11.906, 0.854, 13.204], [5.064, 0.111, 13.636], [8.902, 4.785, 3.113]], "Sb": [[10.553, 9.072, 13.569], [4.892, 14.123, 10.295], [8.789, 12.644, 0.141], [10.702, 9.461, 6.639], [13.168, 3.359, 3.039], [11.582, 7.206, 2.726], [1.181, 6.497, 1.661], [13.9, 6.1, 4.028], [1.727, 12.541, 7.383], [13.048, 4.263, 7.734], [2.488, 6.118, 10.14], [13.401, 11.136, 7.164], [2.991, 12.653, 3.35], [13.035, 0.508, 1.294], [2.736, 1.981, 8.103], [0.723, 10.565, 11.8], [9.314, 8.669, 9.049], [4.632, 8.777, 1.729], [11.987, 1.978, 9.241], [0.96, 2.836, 11.479], [5.337, 11.565, 2.012], [13.038, 7.902, 0.28], [6.157, 5.222, 8.295], [12.609, 7.317, 6.726]], "Si": [[10.876, 4.681, 14.005], [7.426, 0.114, 13.206], [4.438, 12.216, 14.04], [13.907, 8.861, 8.289], [11.58, 14.252, 7.796], [13.333, 1.218, 11.301], [12.804, 5.718, 13.328], [8.816, 12.814, 9.617], [12.541, 12.596, 9.132], [10.085, 3.032, 10.634], [10.803, 11.996, 10.635], [8.06, 2.082, 9.903], [10.337, 2.66, 12.95], [7.501, 14.332, 10.844], [5.003, 10.656, 12.406], [7.811, 10.733, 9.46], [2.833, 11.071, 5.488], [4.316, 11.498, 10.345], [9.261, 13.963, 7.601], [10.945, 9.61, 10.938], [7.991, 6.43, 1.56]], "Te": [[8.049, 2.43, 13.982], [11.337, 2.609, 5.081], [10.325, 5.498, 10.088], [11.71, 10.928, 3.409], [3.763, 1.579, 5.484], [0.172, 14.075, 4.563], [5.748, 5.525, 0.951], [7.527, 10.453, 12.048], [5.542, 7.551, 9.778], [8.542, 12.627, 5.585], [4.959, 0.953, 1.786], [8.265, 1.921, 7.391], [1.838, 8.183, 12.787], [5.466, 13.522, 7.594], [9.939, 0.245, 2.044], [3.501, 5.002, 12.558], [8.215, 8.748, 2.441], [9.561, 5.964, 5.314], [1.257, 0.197, 14.078], [7.167, 2.98, 3.735], [5.108, 10.01, 6.129], [12.554, 11.361, 13.766], [8.991, 6.35, 13.541], [5.436, 6.813, 5.102], [0.05, 3.872, 13.984], [2.073, 8.591, 8.299], [1.455, 9.053, 4.831], [2.183, 5.53, 6.317], [2.812, 4.233, 2.698], [6.188, 3.545, 10.644], [0.135, 13.564, 10.419]]}}, "structure_relaxed_by_dft": {"cubic_cell_side_angstrom": 14.413, "positions_angstrom": {"Ge": [[3.465, 1.975, 14.195], [5.327, 4.844, 3.473], [0.126, 4.869, 9.933], [13.202, 8.681, 10.547], [1.633, 2.111, 4.261], [12.285, 0.194, 5.535], [2.196, 10.978, 9.589], [3.542, 4.568, 8.287], [13.39, 12.312, 1.811], [1.285, 11.308, 1.715], [4.386, 8.538, 13.382], [2.035, 12.088, 13.909], [0.983, 3.12, 6.519], [7.87, 8.138, 5.136], [11.116, 4.674, 1.995], [1.973, 8.976, 2.304], [10.884, 13.123, 12.788], [10.698, 13.226, 4.174], [5.741, 11.146, 8.449], [5.718, 6.569, 12.41], [12.734, 6.231, 10.925], [11.906, 0.887, 13.227], [5.112, 0.088, 13.676], [8.943, 4.823, 3.126]], "Sb": [[10.644, 9.195, 13.593], [4.906, 14.135, 10.349], [8.864, 12.689, 0.091], [10.689, 9.726, 6.872], [13.197, 3.497, 3.22], [11.557, 7.274, 2.611], [0.963, 6.53, 1.886], [13.714, 6.271, 4.278], [1.76, 12.545, 7.395], [13.216, 4.134, 7.702], [2.503, 6.2, 10.18], [13.478, 11.238, 7.124], [3.01, 12.618, 3.326], [12.913, 0.58, 1.309], [2.804, 1.948, 8.128], [0.707, 10.608, 11.862], [9.318, 8.692, 9.126], [4.598, 8.722, 1.729], [11.97, 1.975, 9.286], [0.95, 2.862, 11.51], [5.341, 11.524, 2.021], [13.125, 7.91, 0.216], [6.176, 5.178, 8.33], [12.335, 7.381, 7.058]], "Si": [[10.928, 4.68, 14.031], [7.473, 0.123, 13.225], [4.45, 12.232, 14.067], [13.952, 8.947, 8.255], [11.611, 14.279, 7.825], [13.366, 1.232, 11.34], [12.825, 5.73, 13.27], [8.864, 12.802, 9.669], [12.627, 12.637, 9.139], [10.043, 3.01, 10.672], [10.884, 12.016, 10.632], [8.054, 2.011, 9.932], [10.326, 2.683, 12.977], [7.532, 14.318, 10.881], [5.025, 10.652, 12.452], [7.81, 10.738, 9.557], [2.901, 11.088, 5.496], [4.383, 11.489, 10.378], [9.295, 13.949, 7.645], [11.017, 9.629, 10.946], [8.056, 6.446, 1.529]], "Te": [[8.048, 2.457, 14.035], [11.337, 2.602, 5.145], [10.266, 5.46, 10.03], [11.742, 10.995, 3.349], [3.983, 1.711, 5.558], [0.268, 14.089, 4.686], [5.792, 5.544, 0.964], [7.55, 10.487, 12.163], [5.593, 7.532, 9.802], [8.567, 12.654, 5.588], [4.958, 1.039, 1.757], [8.322, 1.889, 7.42], [1.86, 8.182, 12.723], [5.548, 13.596, 7.63], [9.934, 0.283, 2.07], [3.576, 4.936, 12.475], [8.154, 8.769, 2.455], [9.532, 6.007, 5.346], [1.217, 0.182, 14.089], [7.214, 3.015, 3.793], [5.222, 10.102, 6.111], [12.639, 11.454, 13.775], [9.057, 6.372, 13.548], [5.358, 6.852, 5.108], [0.066, 3.913, 13.97], [2.089, 8.647, 8.301], [1.482, 9.085, 4.869], [2.148, 5.486, 6.275], [2.808, 4.266, 2.71], [6.092, 3.428, 10.586], [0.148, 13.611, 10.485]]}}, "run_times": ["melt and quench on a learned NEP in LAMMPS, and an anneal on PET-MAD-S 1.6, 6 runs (100 atoms): 1,052 to 1,290 s each on 4 vCPUs (AMD EPYC).", "r²SCAN+rVV10 relaxation in VASP, 6 runs (100 atoms): 471 to 978 s each on 16 vCPUs (AMD EPYC, Intel Xeon).", "r²SCAN response to a field in VASP, with no result, 3 runs: 76 to 8,834 s each on 16 vCPUs (AMD EPYC, Intel Xeon).", "r²SCAN+rVV10 elastic constants in VASP, 6 runs (100 atoms): 740 to 1,308 s each on 16 vCPUs (AMD EPYC, Intel Xeon).", "HSE06 levels in VASP, 4 runs (100 atoms): 150 to 231 s each on 16 vCPUs (Intel Xeon).", "r²SCAN optical spectrum in VASP, 4 runs (100 atoms): 535 to 724 s each on 16 vCPUs (AMD EPYC, Intel Xeon).", "r²SCAN response to a field in VASP (100 atoms): 1,565 s on 16 vCPUs (Intel Xeon).", "r²SCAN+rVV10 force constants in VASP (100 atoms): 1,070 s on 16 vCPUs (AMD EPYC)."]}